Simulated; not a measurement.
{"formula": "Ba4In2Te2Se5", "space_group": "P4/mbm", "property": "orbital make-up of the electronic states", "method": {"name": "r²SCAN+rVV10, with Löwdin's projections of the states", "program": "our DFT code", "known_error": "In our tests on 61 crystals, our DFT code and VASP agreed within 0.05 eV on a centre and 1 point on a share nine times in ten, but another choice of orbitals often changes a share by 10 to 60% of itself, and typically moves a centre by 0.1 eV, or by 0.3 for an early metal's d and 0.7 for a metal's p."}, "notes": ["Our DFT code projects the states on free atoms' orbitals, made orthogonal by Löwdin's method, and our own script averages over energy, so counts and shares are approximate.", "A shell's centre is the mean energy of the middle 80% of its filled states, over all its element's atoms, and its marks are the means around their 10% and 90% points. Its count includes its share of the bonds, so a formally empty shell has one too.", "Energies are from the valence-band top, and states are counted down to −17 eV. A shell may have gaps between its marks, so its centre is a mean and needn't be a level. Weight in a distant band can pull a mark far out, and the centre too.", "The shares of the highest filled and the lowest empty state are means over any states that are degenerate with them. Those within 0.3 eV can differ, since a flatter band nearby can outweigh that state.", "The rest of the states lies in shells that aren't named, such as most elements' outer s, or in no orbital, as between the atoms. Most metals' empty p shells aren't projected on, so their neighbours' counts and shares take in part of that weight.", "The empty d shell of Ba is projected on for the shares, and not for the counts.", "The d shell of Ba is wide enough to take in part of the neighbours' states, so its weight in the filled states can be too high.", "These states are calculated without spin–orbit coupling, which would split Ba 5p, In 5p, Se 4p and Te 5p.", "The remaining notes are on the crystal's structure and ground state.", "The gap in r²SCAN+rVV10 is typically 20 to 30% too narrow, by our tests.", "With spin–orbit coupling a gap in r²SCAN+rVV10 is usually too narrow, so it needn't be nearer the real one than the gap without."], "caution": "The crystal's structure or ground state is in some doubt; see the notes after the results.", "values": {"filled_shells": {"Ba 5p": {"electrons_per_atom": 6.0, "centre_eV": -12.57, "lower_mark_eV": -13.2, "upper_mark_eV": -11.6}, "In 5s": {"electrons_per_atom": 1.0, "centre_eV": -5.92, "lower_mark_eV": -11.8, "upper_mark_eV": -4.0}, "In 5p": {"electrons_per_atom": 1.7, "centre_eV": null, "lower_mark_eV": null, "upper_mark_eV": -1.5}, "Te 5s": {"electrons_per_atom": 1.8, "centre_eV": -10.36, "lower_mark_eV": -11.0, "upper_mark_eV": -7.1}, "Te 5p": {"electrons_per_atom": 4.6, "centre_eV": -1.74, "lower_mark_eV": -4.0, "upper_mark_eV": -0.6}, "Se 4p": {"electrons_per_atom": 5.2, "centre_eV": -1.53, "lower_mark_eV": -3.4, "upper_mark_eV": -0.4}}, "shares_within_0.3_eV_of_the_valence_band_top_percent": {"Se 4p": 81, "Te 5p": 9, "Ba 5d": 7, "In 5p": 1, "the rest": 3}, "shares_within_0.3_eV_of_the_conduction_band_bottom_percent": {"In 5s": 38, "Te 5p": 22, "Ba 5d": 14, "Se 4p": 14, "In 5p": 3, "the rest": 9}, "shares_of_the_highest_filled_state_percent": {"Se 4p": 77, "Te 5p": 17, "Ba 5d": 3, "the rest": 3}, "shares_of_the_lowest_empty_state_percent": {"In 5s": 35, "Te 5p": 21, "Ba 5d": 18, "Se 4p": 13, "In 5p": 4, "the rest": 9}}, "structure": {"cell": {"a": 8.605, "c": 11.338}, "sites": [["Ba", "4e", 0, 0, 0.2867], ["Ba", "4g", 0.155, 0.655, 0], ["In", "4f", 0, 0.5, 0.345], ["Te", "4h", 0.1815, 0.6815, 0.5], ["Se", "2a", 0, 0, 0], ["Se", "8k", 0.3408, 0.8408, 0.1977]], "relaxed_in": "r²SCAN+rVV10", "starting_structure": "a calculated one from the Materials Project"}, "ground_state": {"method": "r²SCAN+rVV10", "program": "our DFT code", "energy_above_hull_meV_per_atom": 0, "magnetic_order": "none"}, "notes_on_the_results": {"notes": ["Part of In 5p lies far down, among the s bands, which pull its lower mark down to −12.0 eV, and can pull its centre too, which comes out at −4.91 eV, so neither is given as a value.", "The highest energy at which Ba 5p holds most of the states is −12.13 eV, with no empty range between that and the next filled states.", "The remaining notes are on the crystal's structure and ground state.", "The ground state's band edges weren't searched for again with spin–orbit coupling, so its gap with that may be too wide."]}, "run_times": {"this_property": ["Our DFT code, r²SCAN+rVV10 single point with density of states, 2 runs (26 atoms, 3×3×3 k-mesh, 245-point k-mesh for the density of states): 67 to 70 s each on 16 vCPUs (AMD EPYC).", "Of these, the runs added for the analysis of the shells (methods run: r²SCAN+rVV10) used 19 vCPU-minutes.", "Of these, the runs added for the analysis of the band edges (methods run: r²SCAN+rVV10) used 18 vCPU-minutes.", "A calculation may also rest on runs that weren't added for it."]}}